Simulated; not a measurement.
{"formula": "CrCl3·6H2O", "space_group": "R-3c", "property": "refractive index and optical absorption", "method": {"name": "r²SCAN+U+rVV10 by independent particles, moved to HSE06's gap, without excitons, local fields, phonons or spin–orbit coupling", "program": "dft", "known_error": "We have no test on magnets, and in our tests on 54 other crystals with direct gaps over 1.2 eV, it missed the refractive index measured below the gap by 3% on average."}, "notes": ["In a magnet one shift for all transitions is crude, and those within an ion's own shell, which colour many such crystals, are missing.", "The onsets share the error of HSE06's gap. In our tests on 44 magnetic insulators of 3d metals, HSE06 missed the measured gap, mostly an edge of absorption, by 0.7 eV on average, and was usually too wide.", "Coordinates of k are in the reciprocal axes of the conventional cell.", "The remaining notes are on the crystal's structure and ground state.", "In our tests on oxides, the gap in r²SCAN with a U missed measured ones by 0.5 eV on average, and was about as often too wide as too narrow.", "r²SCAN+U+rVV10 can choose the wrong magnetic order, or give one to a crystal that really has none."], "caution": "The crystal's structure or ground state is in some doubt; see the notes after the results.", "structure": {"cell": {"a": 12.11, "c": 11.076}, "sites": [["Cr", "6b", 0, 0, 0], ["O", "36f", 0.0311, 0.1438, 0.1049], ["H", "36f", -0.0049, 0.2008, 0.0942], ["H", "36f", 0.0775, 0.1887, 0.652], ["Cl", "18e", 0.7263, 0, 0.25]], "relaxed_in": "r²SCAN+U+rVV10 (U = 1 eV on Cr)", "starting_structure": "a measured one from the Crystallography Open Database"}, "values": {"refractive_index_at_long_wavelengths": 1.6, "electronic_permittivity": 2.57, "refractive_index_at_589_nm": 1.62, "refractive_index_at_589_nm_by_polarisation": {"across c": 1.65, "along c": 1.56}, "birefringence_at_long_wavelengths": 0.078, "birefringence_at_589_nm": 0.082, "abbe_number": 48, "onset_of_direct_absorption_at_1_per_μm_eV": 5.22, "onset_above_band_gap_eV": 0.18, "onset_of_direct_absorption_at_10_per_μm_eV": 5.9, "direct_absorption_at_589_nm_per_μm": 0, "efficiency_of_an_ideal_solar_cell_0.5_μm_thick_by_direct_absorption_percent": 0.0}, "ground_state": {"method": "r²SCAN+U+rVV10", "program": "dft", "energy_above_hull_meV_per_atom": 0, "magnetic_order": "ferromagnetic", "kind_of_order_is_decided_in_this_method": false}, "notes_on_the_results": {"notes": ["Every transition is moved up by 1.23 eV, which makes the least direct gap 5.10 eV, as in HSE06. The band gap in HSE06 is 5.04 eV, and without a phonon or the flip of a spin nothing is absorbed between the two.", "The transition across r²SCAN+U+rVV10's least direct gap, at the zone-boundary point k = (0.5, 0.5, 0), is forbidden or nearly so: its Kane energy 2|p|²/m is under 0.01 eV. The first transition at that point whose mean Kane energy is 1 eV or more lies 2.18 eV higher.", "The polarisations' onsets lie close together: their spread, from where one reaches 1 per μm to where all do, is 0.06 eV.", "Up to 12 eV, the mean ε₂, smoothed by 0.1 eV, has 5 peaks, of which the lowest in energy and the most prominent are 0.98 at 6.1 eV, 1.1 at 7.5 eV, 3.9 at 10.1 eV and 4.5 at 11.5 eV.", "The remaining notes are on the crystal's structure and ground state.", "The magnetic order is undecided, since the lowest states are too close to rank with confidence."]}, "run_times": {"this_property": ["HSE06 single point with band energies (44 atoms, 3×3×3 k-mesh, bands at 4 k-points, spin-polarised): 91 s on 16 vCPUs (Intel Xeon).", "r²SCAN+U+rVV10 single point with independent-particle optics (44 atoms, 100 k-points, 207 bands, k·p interpolation between the k-points, spin-polarised): 34 s on 16 vCPUs (AMD EPYC).", "r²SCAN+U+rVV10 single point with independent-particle optics (44 atoms, 100 k-points, 1 k-point for the optics, 79 empty bands, spin-polarised): 35 s on 16 vCPUs (AMD EPYC).", "Together these used 43 vCPU-minutes."]}}